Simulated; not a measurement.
{"series": "A molecule breaks one of a surface atom's bonds (the etchant: H₂O; the proton's relay: none; the atom's end groups: F; the atom's bonds to the solid: 3; the kind of bond: one to the solid)", "what_changes": "the surface and its site, and where an atom has unlike bonds the one that breaks", "about": "These values are gathered from the members' own records, and the series may have further members that aren't given here. A pair of members is compared in the methods that have both. The methods disagree on it if two put it in opposite orders, each by more than any stated margin, and it's otherwise too close to tell if one is within that margin. Signs are counted likewise. A percentage is null where the mean size is within the margin. Agreement between methods doesn't show that they're right.", "quantities": [{"quantity": "the barrier from the lowest earlier minimum on the surface to the saddle, in eV", "methods_and_checks": [{"for": ["Ge(111), with one F on each top Ge atom; site 1; (*Ge)₃GeF; bond to *Ge (a back bond)", "amorphous Si₃N₄ with 4.3 NH₂ and 4.3 NH per nm²; site 1; (*N)₃SiF; bond to *N (a back bond)"], "about": "Plane-wave PAW DFT on slabs in the DFT code, with no zero-point terms. A learned potential proposed the structures, r²SCAN+rVV10 converged them, and any other method is a single point on those. Where 17 saddles from the same search were set against experiments, mostly for small molecules on silicon and metals, r²SCAN+rVV10's energy from the gas was off by 0.38 eV on average (70% of their mean size), and too low in 16. Against seven measured activation energies of eliminations from silanes, halodisilanes and germanes in the gas, r²SCAN+rVV10 with zero-point terms was off by 0.18 eV on average (8%), and missed our mark on the changes between like reactions (0.28 eV off, or about 100% of their mean size). On those molecules ωB97M-V (7%) and CCSD(T) (5%) met our marks. The highest step of one atom's removal didn't predict the measured activation energies of eight whole etches of Si and SiO₂, and missed our mark. Three of those, all by halogens or their atoms, had a stage for which no path to a stable product was found, and the other five were off by 0.8 eV on average (about 80%). RPBE has no dispersion term, so can put a state that dispersion binds, as it does a large adsorbed molecule, far too high. The methods' agreement is therefore also counted without it."}, {"for": ["Si(100)-(2×1), with one H on each dimer atom; site 1; (*Si)₂(*SiH)SiF; bond to *Si (a back bond)", "Si(100)-(2×1), with one H on each dimer atom; site 1; (*Si)₂(*SiH)SiF; bond to *SiH (a dimer bond)", "Si(111), with one H on each top Si atom; site 1; (*Si)₃SiF; bond to *Si (a back bond)", "amorphous SiO₂ with 4.1 OH per nm²; site 1; (*O)₃SiF; bond to *O (a back bond)", "amorphous SiO₂ with 4.1 OH per nm²; site 3; (*O)₃SiF; bond to *O (a back bond)", "α-cristobalite SiO₂(101) with 4.9 single silanols per nm²; site 1; (*O)₃SiF; bond to *O (a back bond)", "β-Si₃N₄(0001) with 6.0 NH₂ and 6.0 NH per nm²; site 1; (*N)₂(*NH)SiF; bond to *N (a back bond)", "β-Si₃N₄(0001) with 6.0 NH₂ and 6.0 NH per nm²; site 1; (*N)₂(*NH)SiF; bond to *NH (a back bond)"], "about": "Plane-wave PAW DFT on slabs in the DFT code, with no zero-point terms. A learned potential proposed the structures, r²SCAN+rVV10 converged them, and any other method is a single point on those. Where 17 saddles from the same search were set against experiments, mostly for small molecules on silicon and metals, r²SCAN+rVV10's energy from the gas was off by 0.38 eV on average (70% of their mean size), and too low in 16. Against seven measured activation energies of eliminations from silanes, halodisilanes and germanes in the gas, r²SCAN+rVV10 with zero-point terms was off by 0.18 eV on average (8%), and missed our mark on the changes between like reactions (0.28 eV off, or about 100% of their mean size). On those molecules ωB97M-V (7%) and CCSD(T) (5%) met our marks. The highest step of one atom's removal didn't predict the measured activation energies of eight whole etches of Si and SiO₂, and missed our mark. Three of those, all by halogens or their atoms, had a stage for which no path to a stable product was found, and the other five were off by 0.8 eV on average (about 80%). RPBE has no dispersion term, so can put a state that dispersion binds, as it does a large adsorbed molecule, far too high. The methods' agreement is therefore also counted without it. A value “on a cluster” is a hybrid's on the slab, corrected to the named method on a cluster that is cut from it, and so isn't independent of that hybrid's."}], "members": [{"member": "Ge(111), with one F on each top Ge atom; site 1; (*Ge)₃GeF; bond to *Ge (a back bond)", "r²SCAN+rVV10": 1.85, "HSE06-D3(BJ)": 2.01, "rev-vdW-DF2": 1.84, "RPBE": 1.94, "ωB97M-V": 2.06}, {"member": "Si(100)-(2×1), with one H on each dimer atom; site 1; (*Si)₂(*SiH)SiF; bond to *Si (a back bond)", "note": "Its own record lists a doubt.", "r²SCAN+rVV10": 1.4, "CCSD(T) on a cluster": 1.66, "HSE06-D3(BJ)": 1.46, "rev-vdW-DF2": 1.37, "RPBE": 1.49, "ωB97M-V": 1.55}, {"member": "Si(100)-(2×1), with one H on each dimer atom; site 1; (*Si)₂(*SiH)SiF; bond to *SiH (a dimer bond)", "note": "Its own record lists a doubt.", "r²SCAN+rVV10": 1.15, "CCSD(T) on a cluster": 1.34, "HSE06-D3(BJ)": 1.15, "rev-vdW-DF2": 1.11, "RPBE": 1.25, "ωB97M-V": 1.23}, {"member": "Si(111), with one H on each top Si atom; site 1; (*Si)₃SiF; bond to *Si (a back bond)", "r²SCAN+rVV10": 1.63, "CCSD(T) on a cluster": 1.93, "HSE06-D3(BJ)": 1.8, "rev-vdW-DF2": 1.65, "RPBE": 1.99, "ωB97M-V": 1.8}, {"member": "amorphous SiO₂ with 4.1 OH per nm²; site 1; (*O)₃SiF; bond to *O (a back bond)", "note": "Its own record lists a doubt. It counts from a form of the surface 0.13 eV below the prepared one.", "r²SCAN+rVV10": 1.32, "CCSD(T) on a cluster": 1.48, "HSE06-D3(BJ)": 1.28, "rev-vdW-DF2": 1.2, "RPBE": 1.15, "ωB97M-V": 1.37}, {"member": "amorphous SiO₂ with 4.1 OH per nm²; site 3; (*O)₃SiF; bond to *O (a back bond)", "note": "Its own record lists a doubt.", "r²SCAN+rVV10": 1.45, "CCSD(T) on a cluster": 1.61, "HSE06-D3(BJ)": 1.49, "rev-vdW-DF2": 1.36, "RPBE": 1.49, "ωB97M-V": 1.51}, {"member": "amorphous Si₃N₄ with 4.3 NH₂ and 4.3 NH per nm²; site 1; (*N)₃SiF; bond to *N (a back bond)", "note": "Its own record lists a doubt.", "r²SCAN+rVV10": 0.98, "HSE06-D3(BJ)": 1.06, "rev-vdW-DF2": 0.94, "RPBE": 1.14, "ωB97M-V": 1.13}, {"member": "α-cristobalite SiO₂(101) with 4.9 single silanols per nm²; site 1; (*O)₃SiF; bond to *O (a back bond)", "note": "Its own record lists a doubt.", "r²SCAN+rVV10": 1.7, "CCSD(T) on a cluster": 1.89, "HSE06-D3(BJ)": 1.79, "rev-vdW-DF2": 1.69, "RPBE": 1.95, "ωB97M-V": 1.77}, {"member": "β-Si₃N₄(0001) with 6.0 NH₂ and 6.0 NH per nm²; site 1; (*N)₂(*NH)SiF; bond to *N (a back bond)", "note": "Its own record lists a doubt.", "r²SCAN+rVV10": 1.73, "CCSD(T) on a cluster": 1.87, "HSE06-D3(BJ)": 1.82, "rev-vdW-DF2": 1.66, "RPBE": 1.82, "ωB97M-V": 1.8}, {"member": "β-Si₃N₄(0001) with 6.0 NH₂ and 6.0 NH per nm²; site 1; (*N)₂(*NH)SiF; bond to *NH (a back bond)", "note": "Its own record lists a doubt. The bond may stay as a dative one, so this is an addition across it.", "r²SCAN+rVV10": 1.75, "CCSD(T) on a cluster": 1.96, "HSE06-D3(BJ)": 1.81, "rev-vdW-DF2": 1.69, "RPBE": 2.02, "ωB97M-V": 1.89}], "agreement": {"margin": 0.03, "all methods but RPBE and CCSD(T) on a cluster": {"on_each_member's_sign": {"agree": 10, "disagree": 0}, "on_each_pair's_order": {"agree": 38, "disagree": 1, "too_close_to_tell": 6}}, "all methods": {"on_each_member's_sign": {"agree": 10, "disagree": 0}, "on_each_pair's_order": {"agree": 33, "disagree": 6, "too_close_to_tell": 6}}, "HSE06-D3(BJ) against r²SCAN+rVV10": {"on_each_member's_sign": {"agree": 10, "disagree": 0}, "on_each_pair's_order": {"agree": 38, "disagree": 0, "too_close_to_tell": 7}, "mean_difference": 0.071, "mean_absolute_difference_as_percent_of_the_mean_size": 5.3, "mean_absolute_difference_in_changes_between_members_as_percent_of_their_mean_size": 22.2}, "rev-vdW-DF2 against r²SCAN+rVV10": {"on_each_member's_sign": {"agree": 10, "disagree": 0}, "on_each_pair's_order": {"agree": 40, "disagree": 0, "too_close_to_tell": 5}, "mean_difference": -0.045, "mean_absolute_difference_as_percent_of_the_mean_size": 3.3, "mean_absolute_difference_in_changes_between_members_as_percent_of_their_mean_size": 14.6}, "ωB97M-V against r²SCAN+rVV10": {"on_each_member's_sign": {"agree": 10, "disagree": 0}, "on_each_pair's_order": {"agree": 40, "disagree": 1, "too_close_to_tell": 4}, "mean_difference": 0.115, "mean_absolute_difference_as_percent_of_the_mean_size": 7.7, "mean_absolute_difference_in_changes_between_members_as_percent_of_their_mean_size": 19.2}, "RPBE against r²SCAN+rVV10": {"on_each_member's_sign": {"agree": 10, "disagree": 0}, "on_each_pair's_order": {"agree": 34, "disagree": 5, "too_close_to_tell": 6}, "mean_difference": 0.128, "mean_absolute_difference_as_percent_of_the_mean_size": 10.8, "mean_absolute_difference_in_changes_between_members_as_percent_of_their_mean_size": 48.8}, "CCSD(T) on a cluster against r²SCAN+rVV10": {"on_each_member's_sign": {"agree": 8, "disagree": 0}, "on_each_pair's_order": {"agree": 22, "disagree": 3, "too_close_to_tell": 3}, "mean_difference": 0.201, "mean_absolute_difference_as_percent_of_the_mean_size": 13.3, "mean_absolute_difference_in_changes_between_members_as_percent_of_their_mean_size": 24.1}}}, {"quantity": "the largest rise on the whole way from the reactants to the products, any desorption included, in eV", "methods_and_checks": [{"for": ["Ge(111), with one F on each top Ge atom; site 1; (*Ge)₃GeF; bond to *Ge (a back bond)", "amorphous Si₃N₄ with 4.3 NH₂ and 4.3 NH per nm²; site 1; (*N)₃SiF; bond to *N (a back bond)"], "about": "Plane-wave PAW DFT on slabs in the DFT code, with no zero-point terms. A learned potential proposed the structures, r²SCAN+rVV10 converged them, and any other method is a single point on those. Where 17 saddles from the same search were set against experiments, mostly for small molecules on silicon and metals, r²SCAN+rVV10's energy from the gas was off by 0.38 eV on average (70% of their mean size), and too low in 16. Against seven measured activation energies of eliminations from silanes, halodisilanes and germanes in the gas, r²SCAN+rVV10 with zero-point terms was off by 0.18 eV on average (8%), and missed our mark on the changes between like reactions (0.28 eV off, or about 100% of their mean size). On those molecules ωB97M-V (7%) and CCSD(T) (5%) met our marks. The highest step of one atom's removal didn't predict the measured activation energies of eight whole etches of Si and SiO₂, and missed our mark. Three of those, all by halogens or their atoms, had a stage for which no path to a stable product was found, and the other five were off by 0.8 eV on average (about 80%). RPBE has no dispersion term, so can put a state that dispersion binds, as it does a large adsorbed molecule, far too high. The methods' agreement is therefore also counted without it."}, {"for": ["Si(100)-(2×1), with one H on each dimer atom; site 1; (*Si)₂(*SiH)SiF; bond to *Si (a back bond)", "Si(100)-(2×1), with one H on each dimer atom; site 1; (*Si)₂(*SiH)SiF; bond to *SiH (a dimer bond)", "Si(111), with one H on each top Si atom; site 1; (*Si)₃SiF; bond to *Si (a back bond)", "amorphous SiO₂ with 4.1 OH per nm²; site 1; (*O)₃SiF; bond to *O (a back bond)", "amorphous SiO₂ with 4.1 OH per nm²; site 3; (*O)₃SiF; bond to *O (a back bond)", "α-cristobalite SiO₂(101) with 4.9 single silanols per nm²; site 1; (*O)₃SiF; bond to *O (a back bond)", "β-Si₃N₄(0001) with 6.0 NH₂ and 6.0 NH per nm²; site 1; (*N)₂(*NH)SiF; bond to *N (a back bond)", "β-Si₃N₄(0001) with 6.0 NH₂ and 6.0 NH per nm²; site 1; (*N)₂(*NH)SiF; bond to *NH (a back bond)"], "about": "Plane-wave PAW DFT on slabs in the DFT code, with no zero-point terms. A learned potential proposed the structures, r²SCAN+rVV10 converged them, and any other method is a single point on those. Where 17 saddles from the same search were set against experiments, mostly for small molecules on silicon and metals, r²SCAN+rVV10's energy from the gas was off by 0.38 eV on average (70% of their mean size), and too low in 16. Against seven measured activation energies of eliminations from silanes, halodisilanes and germanes in the gas, r²SCAN+rVV10 with zero-point terms was off by 0.18 eV on average (8%), and missed our mark on the changes between like reactions (0.28 eV off, or about 100% of their mean size). On those molecules ωB97M-V (7%) and CCSD(T) (5%) met our marks. The highest step of one atom's removal didn't predict the measured activation energies of eight whole etches of Si and SiO₂, and missed our mark. Three of those, all by halogens or their atoms, had a stage for which no path to a stable product was found, and the other five were off by 0.8 eV on average (about 80%). RPBE has no dispersion term, so can put a state that dispersion binds, as it does a large adsorbed molecule, far too high. The methods' agreement is therefore also counted without it. A value “on a cluster” is a hybrid's on the slab, corrected to the named method on a cluster that is cut from it, and so isn't independent of that hybrid's."}], "members": [{"member": "Ge(111), with one F on each top Ge atom; site 1; (*Ge)₃GeF; bond to *Ge (a back bond)", "r²SCAN+rVV10": 1.85, "HSE06-D3(BJ)": 2.01, "rev-vdW-DF2": 1.84, "RPBE": 1.94, "ωB97M-V": 2.06}, {"member": "Si(100)-(2×1), with one H on each dimer atom; site 1; (*Si)₂(*SiH)SiF; bond to *Si (a back bond)", "note": "Its own record lists a doubt.", "r²SCAN+rVV10": 1.4, "CCSD(T) on a cluster": 1.66, "HSE06-D3(BJ)": 1.46, "rev-vdW-DF2": 1.37, "RPBE": 1.54, "ωB97M-V": 1.55}, {"member": "Si(100)-(2×1), with one H on each dimer atom; site 1; (*Si)₂(*SiH)SiF; bond to *SiH (a dimer bond)", "note": "Its own record lists a doubt.", "r²SCAN+rVV10": 1.15, "CCSD(T) on a cluster": 1.34, "HSE06-D3(BJ)": 1.15, "rev-vdW-DF2": 1.11, "RPBE": 1.3, "ωB97M-V": 1.23}, {"member": "Si(111), with one H on each top Si atom; site 1; (*Si)₃SiF; bond to *Si (a back bond)", "r²SCAN+rVV10": 1.63, "CCSD(T) on a cluster": 1.93, "HSE06-D3(BJ)": 1.8, "rev-vdW-DF2": 1.65, "RPBE": 1.99, "ωB97M-V": 1.8}, {"member": "amorphous SiO₂ with 4.1 OH per nm²; site 1; (*O)₃SiF; bond to *O (a back bond)", "note": "Its own record lists a doubt. It counts from a form of the surface 0.13 eV below the prepared one.", "r²SCAN+rVV10": 1.32, "CCSD(T) on a cluster": 1.48, "HSE06-D3(BJ)": 1.28, "rev-vdW-DF2": 1.2, "RPBE": 1.15, "ωB97M-V": 1.37}, {"member": "amorphous SiO₂ with 4.1 OH per nm²; site 3; (*O)₃SiF; bond to *O (a back bond)", "note": "Its own record lists a doubt.", "r²SCAN+rVV10": 1.45, "CCSD(T) on a cluster": 1.61, "HSE06-D3(BJ)": 1.49, "rev-vdW-DF2": 1.36, "RPBE": 1.49, "ωB97M-V": 1.51}, {"member": "amorphous Si₃N₄ with 4.3 NH₂ and 4.3 NH per nm²; site 1; (*N)₃SiF; bond to *N (a back bond)", "note": "Its own record lists a doubt.", "r²SCAN+rVV10": 0.98, "HSE06-D3(BJ)": 1.06, "rev-vdW-DF2": 0.94, "RPBE": 1.14, "ωB97M-V": 1.13}, {"member": "α-cristobalite SiO₂(101) with 4.9 single silanols per nm²; site 1; (*O)₃SiF; bond to *O (a back bond)", "note": "Its own record lists a doubt.", "r²SCAN+rVV10": 1.7, "CCSD(T) on a cluster": 1.89, "HSE06-D3(BJ)": 1.79, "rev-vdW-DF2": 1.69, "RPBE": 1.95, "ωB97M-V": 1.77}, {"member": "β-Si₃N₄(0001) with 6.0 NH₂ and 6.0 NH per nm²; site 1; (*N)₂(*NH)SiF; bond to *N (a back bond)", "note": "Its own record lists a doubt.", "r²SCAN+rVV10": 1.73, "CCSD(T) on a cluster": 1.87, "HSE06-D3(BJ)": 1.82, "rev-vdW-DF2": 1.66, "RPBE": 1.82, "ωB97M-V": 1.8}, {"member": "β-Si₃N₄(0001) with 6.0 NH₂ and 6.0 NH per nm²; site 1; (*N)₂(*NH)SiF; bond to *NH (a back bond)", "note": "Its own record lists a doubt. The bond may stay as a dative one, so this is an addition across it.", "r²SCAN+rVV10": 1.75, "CCSD(T) on a cluster": 1.96, "HSE06-D3(BJ)": 1.81, "rev-vdW-DF2": 1.69, "RPBE": 2.02, "ωB97M-V": 1.89}], "agreement": {"margin": 0.03, "all methods but RPBE and CCSD(T) on a cluster": {"on_each_member's_sign": {"agree": 10, "disagree": 0}, "on_each_pair's_order": {"agree": 38, "disagree": 1, "too_close_to_tell": 6}}, "all methods": {"on_each_member's_sign": {"agree": 10, "disagree": 0}, "on_each_pair's_order": {"agree": 33, "disagree": 6, "too_close_to_tell": 6}}, "HSE06-D3(BJ) against r²SCAN+rVV10": {"on_each_member's_sign": {"agree": 10, "disagree": 0}, "on_each_pair's_order": {"agree": 38, "disagree": 0, "too_close_to_tell": 7}, "mean_difference": 0.071, "mean_absolute_difference_as_percent_of_the_mean_size": 5.3, "mean_absolute_difference_in_changes_between_members_as_percent_of_their_mean_size": 22.2}, "rev-vdW-DF2 against r²SCAN+rVV10": {"on_each_member's_sign": {"agree": 10, "disagree": 0}, "on_each_pair's_order": {"agree": 40, "disagree": 0, "too_close_to_tell": 5}, "mean_difference": -0.045, "mean_absolute_difference_as_percent_of_the_mean_size": 3.3, "mean_absolute_difference_in_changes_between_members_as_percent_of_their_mean_size": 14.6}, "ωB97M-V against r²SCAN+rVV10": {"on_each_member's_sign": {"agree": 10, "disagree": 0}, "on_each_pair's_order": {"agree": 40, "disagree": 1, "too_close_to_tell": 4}, "mean_difference": 0.115, "mean_absolute_difference_as_percent_of_the_mean_size": 7.7, "mean_absolute_difference_in_changes_between_members_as_percent_of_their_mean_size": 19.2}, "RPBE against r²SCAN+rVV10": {"on_each_member's_sign": {"agree": 10, "disagree": 0}, "on_each_pair's_order": {"agree": 34, "disagree": 6, "too_close_to_tell": 5}, "mean_difference": 0.138, "mean_absolute_difference_as_percent_of_the_mean_size": 11.5, "mean_absolute_difference_in_changes_between_members_as_percent_of_their_mean_size": 48.8}, "CCSD(T) on a cluster against r²SCAN+rVV10": {"on_each_member's_sign": {"agree": 8, "disagree": 0}, "on_each_pair's_order": {"agree": 22, "disagree": 3, "too_close_to_tell": 3}, "mean_difference": 0.201, "mean_absolute_difference_as_percent_of_the_mean_size": 13.3, "mean_absolute_difference_in_changes_between_members_as_percent_of_their_mean_size": 24.1}}}, {"quantity": "the saddle's energy from the gas, in eV", "methods_and_checks": [{"for": ["Ge(111), with one F on each top Ge atom; site 1; (*Ge)₃GeF; bond to *Ge (a back bond)", "amorphous Si₃N₄ with 4.3 NH₂ and 4.3 NH per nm²; site 1; (*N)₃SiF; bond to *N (a back bond)"], "about": "Plane-wave PAW DFT on slabs in the DFT code, with no zero-point terms. A learned potential proposed the structures, r²SCAN+rVV10 converged them, and any other method is a single point on those. Where 17 saddles from the same search were set against experiments, mostly for small molecules on silicon and metals, r²SCAN+rVV10's energy from the gas was off by 0.38 eV on average (70% of their mean size), and too low in 16. Against seven measured activation energies of eliminations from silanes, halodisilanes and germanes in the gas, r²SCAN+rVV10 with zero-point terms was off by 0.18 eV on average (8%), and missed our mark on the changes between like reactions (0.28 eV off, or about 100% of their mean size). On those molecules ωB97M-V (7%) and CCSD(T) (5%) met our marks. The highest step of one atom's removal didn't predict the measured activation energies of eight whole etches of Si and SiO₂, and missed our mark. Three of those, all by halogens or their atoms, had a stage for which no path to a stable product was found, and the other five were off by 0.8 eV on average (about 80%). RPBE has no dispersion term, so can put a state that dispersion binds, as it does a large adsorbed molecule, far too high. The methods' agreement is therefore also counted without it."}, {"for": ["Si(100)-(2×1), with one H on each dimer atom; site 1; (*Si)₂(*SiH)SiF; bond to *Si (a back bond)", "Si(100)-(2×1), with one H on each dimer atom; site 1; (*Si)₂(*SiH)SiF; bond to *SiH (a dimer bond)", "Si(111), with one H on each top Si atom; site 1; (*Si)₃SiF; bond to *Si (a back bond)", "amorphous SiO₂ with 4.1 OH per nm²; site 1; (*O)₃SiF; bond to *O (a back bond)", "amorphous SiO₂ with 4.1 OH per nm²; site 3; (*O)₃SiF; bond to *O (a back bond)", "α-cristobalite SiO₂(101) with 4.9 single silanols per nm²; site 1; (*O)₃SiF; bond to *O (a back bond)", "β-Si₃N₄(0001) with 6.0 NH₂ and 6.0 NH per nm²; site 1; (*N)₂(*NH)SiF; bond to *N (a back bond)", "β-Si₃N₄(0001) with 6.0 NH₂ and 6.0 NH per nm²; site 1; (*N)₂(*NH)SiF; bond to *NH (a back bond)"], "about": "Plane-wave PAW DFT on slabs in the DFT code, with no zero-point terms. A learned potential proposed the structures, r²SCAN+rVV10 converged them, and any other method is a single point on those. Where 17 saddles from the same search were set against experiments, mostly for small molecules on silicon and metals, r²SCAN+rVV10's energy from the gas was off by 0.38 eV on average (70% of their mean size), and too low in 16. Against seven measured activation energies of eliminations from silanes, halodisilanes and germanes in the gas, r²SCAN+rVV10 with zero-point terms was off by 0.18 eV on average (8%), and missed our mark on the changes between like reactions (0.28 eV off, or about 100% of their mean size). On those molecules ωB97M-V (7%) and CCSD(T) (5%) met our marks. The highest step of one atom's removal didn't predict the measured activation energies of eight whole etches of Si and SiO₂, and missed our mark. Three of those, all by halogens or their atoms, had a stage for which no path to a stable product was found, and the other five were off by 0.8 eV on average (about 80%). RPBE has no dispersion term, so can put a state that dispersion binds, as it does a large adsorbed molecule, far too high. The methods' agreement is therefore also counted without it. A value “on a cluster” is a hybrid's on the slab, corrected to the named method on a cluster that is cut from it, and so isn't independent of that hybrid's."}], "members": [{"member": "Ge(111), with one F on each top Ge atom; site 1; (*Ge)₃GeF; bond to *Ge (a back bond)", "r²SCAN+rVV10": 1.28, "HSE06-D3(BJ)": 1.55, "rev-vdW-DF2": 1.38, "RPBE": 1.96, "ωB97M-V": 1.47}, {"member": "Si(100)-(2×1), with one H on each dimer atom; site 1; (*Si)₂(*SiH)SiF; bond to *Si (a back bond)", "note": "Its own record lists a doubt.", "r²SCAN+rVV10": 1.05, "CCSD(T) on a cluster": 1.31, "HSE06-D3(BJ)": 1.16, "rev-vdW-DF2": 1.07, "RPBE": 1.54, "ωB97M-V": 1.18}, {"member": "Si(100)-(2×1), with one H on each dimer atom; site 1; (*Si)₂(*SiH)SiF; bond to *SiH (a dimer bond)", "note": "Its own record lists a doubt.", "r²SCAN+rVV10": 0.8, "CCSD(T) on a cluster": 0.98, "HSE06-D3(BJ)": 0.85, "rev-vdW-DF2": 0.81, "RPBE": 1.3, "ωB97M-V": 0.86}, {"member": "Si(111), with one H on each top Si atom; site 1; (*Si)₃SiF; bond to *Si (a back bond)", "r²SCAN+rVV10": 1.43, "CCSD(T) on a cluster": 1.73, "HSE06-D3(BJ)": 1.59, "rev-vdW-DF2": 1.46, "RPBE": 1.99, "ωB97M-V": 1.59}, {"member": "amorphous SiO₂ with 4.1 OH per nm²; site 1; (*O)₃SiF; bond to *O (a back bond)", "note": "Its own record lists a doubt. It counts from a form of the surface 0.13 eV below the prepared one. ", "r²SCAN+rVV10": 0.62, "CCSD(T) on a cluster": 0.87, "HSE06-D3(BJ)": 0.63, "rev-vdW-DF2": 0.56, "RPBE": 0.87, "ωB97M-V": 0.74}, {"member": "amorphous SiO₂ with 4.1 OH per nm²; site 3; (*O)₃SiF; bond to *O (a back bond)", "note": "Its own record lists a doubt.", "r²SCAN+rVV10": 0.68, "CCSD(T) on a cluster": 0.89, "HSE06-D3(BJ)": 0.79, "rev-vdW-DF2": 0.67, "RPBE": 1.12, "ωB97M-V": 0.79}, {"member": "amorphous Si₃N₄ with 4.3 NH₂ and 4.3 NH per nm²; site 1; (*N)₃SiF; bond to *N (a back bond)", "note": "Its own record lists a doubt.", "r²SCAN+rVV10": 0.34, "HSE06-D3(BJ)": 0.43, "rev-vdW-DF2": 0.36, "RPBE": 0.94, "ωB97M-V": 0.53}, {"member": "α-cristobalite SiO₂(101) with 4.9 single silanols per nm²; site 1; (*O)₃SiF; bond to *O (a back bond)", "note": "Its own record lists a doubt.", "r²SCAN+rVV10": 1.0, "CCSD(T) on a cluster": 1.26, "HSE06-D3(BJ)": 1.13, "rev-vdW-DF2": 1.05, "RPBE": 1.6, "ωB97M-V": 1.14}, {"member": "β-Si₃N₄(0001) with 6.0 NH₂ and 6.0 NH per nm²; site 1; (*N)₂(*NH)SiF; bond to *N (a back bond)", "note": "Its own record lists a doubt.", "r²SCAN+rVV10": 1.19, "CCSD(T) on a cluster": 1.4, "HSE06-D3(BJ)": 1.33, "rev-vdW-DF2": 1.21, "RPBE": 1.75, "ωB97M-V": 1.33}, {"member": "β-Si₃N₄(0001) with 6.0 NH₂ and 6.0 NH per nm²; site 1; (*N)₂(*NH)SiF; bond to *NH (a back bond)", "note": "Its own record lists a doubt. The bond may stay as a dative one, so this is an addition across it.", "r²SCAN+rVV10": 1.21, "CCSD(T) on a cluster": 1.49, "HSE06-D3(BJ)": 1.32, "rev-vdW-DF2": 1.24, "RPBE": 1.96, "ωB97M-V": 1.41}], "agreement": {"margin": 0.03, "all methods but RPBE and CCSD(T) on a cluster": {"on_each_member's_sign": {"agree": 10, "disagree": 0}, "on_each_pair's_order": {"agree": 43, "disagree": 0, "too_close_to_tell": 2}}, "all methods": {"on_each_member's_sign": {"agree": 10, "disagree": 0}, "on_each_pair's_order": {"agree": 38, "disagree": 2, "too_close_to_tell": 5}}, "HSE06-D3(BJ) against r²SCAN+rVV10": {"on_each_member's_sign": {"agree": 10, "disagree": 0}, "on_each_pair's_order": {"agree": 43, "disagree": 0, "too_close_to_tell": 2}, "mean_difference": 0.118, "mean_absolute_difference_as_percent_of_the_mean_size": 12.3, "mean_absolute_difference_in_changes_between_members_as_percent_of_their_mean_size": 18.7}, "rev-vdW-DF2 against r²SCAN+rVV10": {"on_each_member's_sign": {"agree": 10, "disagree": 0}, "on_each_pair's_order": {"agree": 43, "disagree": 0, "too_close_to_tell": 2}, "mean_difference": 0.021, "mean_absolute_difference_as_percent_of_the_mean_size": 3.6, "mean_absolute_difference_in_changes_between_members_as_percent_of_their_mean_size": 10.9}, "ωB97M-V against r²SCAN+rVV10": {"on_each_member's_sign": {"agree": 10, "disagree": 0}, "on_each_pair's_order": {"agree": 44, "disagree": 0, "too_close_to_tell": 1}, "mean_difference": 0.144, "mean_absolute_difference_as_percent_of_the_mean_size": 15.0, "mean_absolute_difference_in_changes_between_members_as_percent_of_their_mean_size": 12.3}, "RPBE against r²SCAN+rVV10": {"on_each_member's_sign": {"agree": 10, "disagree": 0}, "on_each_pair's_order": {"agree": 39, "disagree": 2, "too_close_to_tell": 4}, "mean_difference": 0.543, "mean_absolute_difference_as_percent_of_the_mean_size": 56.6, "mean_absolute_difference_in_changes_between_members_as_percent_of_their_mean_size": 38.4}, "CCSD(T) on a cluster against r²SCAN+rVV10": {"on_each_member's_sign": {"agree": 8, "disagree": 0}, "on_each_pair's_order": {"agree": 26, "disagree": 0, "too_close_to_tell": 2}, "mean_difference": 0.244, "mean_absolute_difference_as_percent_of_the_mean_size": 24.4, "mean_absolute_difference_in_changes_between_members_as_percent_of_their_mean_size": 14.2}}}, {"quantity": "the adsorption energy, in eV", "methods_and_checks": [{"for": ["Ge(111), with one F on each top Ge atom; site 1; (*Ge)₃GeF; bond to *Ge (a back bond)", "amorphous Si₃N₄ with 4.3 NH₂ and 4.3 NH per nm²; site 1; (*N)₃SiF; bond to *N (a back bond)"], "about": "Plane-wave PAW DFT on slabs in the DFT code, with no zero-point terms. A learned potential proposed the structures, r²SCAN+rVV10 converged them, and any other method is a single point on those. Where 17 saddles from the same search were set against experiments, mostly for small molecules on silicon and metals, r²SCAN+rVV10's energy from the gas was off by 0.38 eV on average (70% of their mean size), and too low in 16. Against seven measured activation energies of eliminations from silanes, halodisilanes and germanes in the gas, r²SCAN+rVV10 with zero-point terms was off by 0.18 eV on average (8%), and missed our mark on the changes between like reactions (0.28 eV off, or about 100% of their mean size). On those molecules ωB97M-V (7%) and CCSD(T) (5%) met our marks. The highest step of one atom's removal didn't predict the measured activation energies of eight whole etches of Si and SiO₂, and missed our mark. Three of those, all by halogens or their atoms, had a stage for which no path to a stable product was found, and the other five were off by 0.8 eV on average (about 80%). RPBE has no dispersion term, so can put a state that dispersion binds, as it does a large adsorbed molecule, far too high. The methods' agreement is therefore also counted without it."}, {"for": ["Si(100)-(2×1), with one H on each dimer atom; site 1; (*Si)₂(*SiH)SiF; bond to *Si (a back bond)", "Si(100)-(2×1), with one H on each dimer atom; site 1; (*Si)₂(*SiH)SiF; bond to *SiH (a dimer bond)", "Si(111), with one H on each top Si atom; site 1; (*Si)₃SiF; bond to *Si (a back bond)", "amorphous SiO₂ with 4.1 OH per nm²; site 1; (*O)₃SiF; bond to *O (a back bond)", "amorphous SiO₂ with 4.1 OH per nm²; site 3; (*O)₃SiF; bond to *O (a back bond)", "α-cristobalite SiO₂(101) with 4.9 single silanols per nm²; site 1; (*O)₃SiF; bond to *O (a back bond)", "β-Si₃N₄(0001) with 6.0 NH₂ and 6.0 NH per nm²; site 1; (*N)₂(*NH)SiF; bond to *N (a back bond)", "β-Si₃N₄(0001) with 6.0 NH₂ and 6.0 NH per nm²; site 1; (*N)₂(*NH)SiF; bond to *NH (a back bond)"], "about": "Plane-wave PAW DFT on slabs in the DFT code, with no zero-point terms. A learned potential proposed the structures, r²SCAN+rVV10 converged them, and any other method is a single point on those. Where 17 saddles from the same search were set against experiments, mostly for small molecules on silicon and metals, r²SCAN+rVV10's energy from the gas was off by 0.38 eV on average (70% of their mean size), and too low in 16. Against seven measured activation energies of eliminations from silanes, halodisilanes and germanes in the gas, r²SCAN+rVV10 with zero-point terms was off by 0.18 eV on average (8%), and missed our mark on the changes between like reactions (0.28 eV off, or about 100% of their mean size). On those molecules ωB97M-V (7%) and CCSD(T) (5%) met our marks. The highest step of one atom's removal didn't predict the measured activation energies of eight whole etches of Si and SiO₂, and missed our mark. Three of those, all by halogens or their atoms, had a stage for which no path to a stable product was found, and the other five were off by 0.8 eV on average (about 80%). RPBE has no dispersion term, so can put a state that dispersion binds, as it does a large adsorbed molecule, far too high. The methods' agreement is therefore also counted without it. A value “on a cluster” is a hybrid's on the slab, corrected to the named method on a cluster that is cut from it, and so isn't independent of that hybrid's."}], "members": [{"member": "Ge(111), with one F on each top Ge atom; site 1; (*Ge)₃GeF; bond to *Ge (a back bond)", "r²SCAN+rVV10": -0.57, "HSE06-D3(BJ)": -0.45, "rev-vdW-DF2": -0.46, "RPBE": 0.02, "ωB97M-V": -0.59}, {"member": "Si(100)-(2×1), with one H on each dimer atom; site 1; (*Si)₂(*SiH)SiF; bond to *Si (a back bond)", "note": "Its own record lists a doubt.", "r²SCAN+rVV10": -0.35, "CCSD(T) on a cluster": -0.34, "HSE06-D3(BJ)": -0.31, "rev-vdW-DF2": -0.3, "RPBE": 0.06, "ωB97M-V": -0.37}, {"member": "Si(100)-(2×1), with one H on each dimer atom; site 1; (*Si)₂(*SiH)SiF; bond to *SiH (a dimer bond)", "note": "Its own record lists a doubt.", "r²SCAN+rVV10": -0.35, "CCSD(T) on a cluster": -0.35, "HSE06-D3(BJ)": -0.31, "rev-vdW-DF2": -0.3, "RPBE": 0.06, "ωB97M-V": -0.37}, {"member": "Si(111), with one H on each top Si atom; site 1; (*Si)₃SiF; bond to *Si (a back bond)", "r²SCAN+rVV10": -0.21, "CCSD(T) on a cluster": -0.2, "HSE06-D3(BJ)": -0.21, "rev-vdW-DF2": -0.19, "RPBE": -0.01, "ωB97M-V": -0.21}, {"member": "amorphous SiO₂ with 4.1 OH per nm²; site 1; (*O)₃SiF; bond to *O (a back bond)", "note": "Its own record lists a doubt. It counts from a form of the surface 0.13 eV below the prepared one. ", "r²SCAN+rVV10": -0.7, "CCSD(T) on a cluster": -0.61, "HSE06-D3(BJ)": -0.65, "RPBE": -0.28, "ωB97M-V": -0.63}, {"member": "amorphous SiO₂ with 4.1 OH per nm²; site 3; (*O)₃SiF; bond to *O (a back bond)", "note": "Its own record lists a doubt.", "CCSD(T) on a cluster": -0.71, "HSE06-D3(BJ)": -0.71, "RPBE": -0.37, "ωB97M-V": -0.72}, {"member": "amorphous Si₃N₄ with 4.3 NH₂ and 4.3 NH per nm²; site 1; (*N)₃SiF; bond to *N (a back bond)", "note": "Its own record lists a doubt.", "HSE06-D3(BJ)": -0.63, "rev-vdW-DF2": -0.58, "RPBE": -0.21, "ωB97M-V": -0.6}, {"member": "α-cristobalite SiO₂(101) with 4.9 single silanols per nm²; site 1; (*O)₃SiF; bond to *O (a back bond)", "note": "Its own record lists a doubt.", "CCSD(T) on a cluster": -0.63, "HSE06-D3(BJ)": -0.66, "RPBE": -0.34, "ωB97M-V": -0.63}, {"member": "β-Si₃N₄(0001) with 6.0 NH₂ and 6.0 NH per nm²; site 1; (*N)₂(*NH)SiF; bond to *N (a back bond)", "note": "Its own record lists a doubt.", "r²SCAN+rVV10": -0.54, "CCSD(T) on a cluster": -0.47, "HSE06-D3(BJ)": -0.48, "rev-vdW-DF2": -0.45, "RPBE": -0.06, "ωB97M-V": -0.48}, {"member": "β-Si₃N₄(0001) with 6.0 NH₂ and 6.0 NH per nm²; site 1; (*N)₂(*NH)SiF; bond to *NH (a back bond)", "note": "Its own record lists a doubt. The bond may stay as a dative one, so this is an addition across it.", "r²SCAN+rVV10": -0.54, "CCSD(T) on a cluster": -0.47, "HSE06-D3(BJ)": -0.48, "rev-vdW-DF2": -0.45, "RPBE": -0.06, "ωB97M-V": -0.48}]}, {"quantity": "the reaction energy, in eV", "methods_and_checks": [{"for": ["Ge(111), with one F on each top Ge atom; site 1; (*Ge)₃GeF; bond to *Ge (a back bond)", "amorphous Si₃N₄ with 4.3 NH₂ and 4.3 NH per nm²; site 1; (*N)₃SiF; bond to *N (a back bond)"], "about": "Plane-wave PAW DFT on slabs in the DFT code, with no zero-point terms. A learned potential proposed the structures, r²SCAN+rVV10 converged them, and any other method is a single point on those. Where 17 saddles from the same search were set against experiments, mostly for small molecules on silicon and metals, r²SCAN+rVV10's energy from the gas was off by 0.38 eV on average (70% of their mean size), and too low in 16. Against seven measured activation energies of eliminations from silanes, halodisilanes and germanes in the gas, r²SCAN+rVV10 with zero-point terms was off by 0.18 eV on average (8%), and missed our mark on the changes between like reactions (0.28 eV off, or about 100% of their mean size). On those molecules ωB97M-V (7%) and CCSD(T) (5%) met our marks. The highest step of one atom's removal didn't predict the measured activation energies of eight whole etches of Si and SiO₂, and missed our mark. Three of those, all by halogens or their atoms, had a stage for which no path to a stable product was found, and the other five were off by 0.8 eV on average (about 80%). RPBE has no dispersion term, so can put a state that dispersion binds, as it does a large adsorbed molecule, far too high. The methods' agreement is therefore also counted without it."}, {"for": ["Si(100)-(2×1), with one H on each dimer atom; site 1; (*Si)₂(*SiH)SiF; bond to *Si (a back bond)", "Si(100)-(2×1), with one H on each dimer atom; site 1; (*Si)₂(*SiH)SiF; bond to *SiH (a dimer bond)", "Si(111), with one H on each top Si atom; site 1; (*Si)₃SiF; bond to *Si (a back bond)", "amorphous SiO₂ with 4.1 OH per nm²; site 1; (*O)₃SiF; bond to *O (a back bond)", "amorphous SiO₂ with 4.1 OH per nm²; site 3; (*O)₃SiF; bond to *O (a back bond)", "α-cristobalite SiO₂(101) with 4.9 single silanols per nm²; site 1; (*O)₃SiF; bond to *O (a back bond)", "β-Si₃N₄(0001) with 6.0 NH₂ and 6.0 NH per nm²; site 1; (*N)₂(*NH)SiF; bond to *N (a back bond)", "β-Si₃N₄(0001) with 6.0 NH₂ and 6.0 NH per nm²; site 1; (*N)₂(*NH)SiF; bond to *NH (a back bond)"], "about": "Plane-wave PAW DFT on slabs in the DFT code, with no zero-point terms. A learned potential proposed the structures, r²SCAN+rVV10 converged them, and any other method is a single point on those. Where 17 saddles from the same search were set against experiments, mostly for small molecules on silicon and metals, r²SCAN+rVV10's energy from the gas was off by 0.38 eV on average (70% of their mean size), and too low in 16. Against seven measured activation energies of eliminations from silanes, halodisilanes and germanes in the gas, r²SCAN+rVV10 with zero-point terms was off by 0.18 eV on average (8%), and missed our mark on the changes between like reactions (0.28 eV off, or about 100% of their mean size). On those molecules ωB97M-V (7%) and CCSD(T) (5%) met our marks. The highest step of one atom's removal didn't predict the measured activation energies of eight whole etches of Si and SiO₂, and missed our mark. Three of those, all by halogens or their atoms, had a stage for which no path to a stable product was found, and the other five were off by 0.8 eV on average (about 80%). RPBE has no dispersion term, so can put a state that dispersion binds, as it does a large adsorbed molecule, far too high. The methods' agreement is therefore also counted without it. A value “on a cluster” is a hybrid's on the slab, corrected to the named method on a cluster that is cut from it, and so isn't independent of that hybrid's."}], "members": [{"member": "Ge(111), with one F on each top Ge atom; site 1; (*Ge)₃GeF; bond to *Ge (a back bond)", "r²SCAN+rVV10": 0.45, "HSE06-D3(BJ)": 0.67, "rev-vdW-DF2": 0.58, "RPBE": 1.1, "ωB97M-V": 0.5}, {"member": "Si(100)-(2×1), with one H on each dimer atom; site 1; (*Si)₂(*SiH)SiF; bond to *Si (a back bond)", "note": "Its own record lists a doubt.", "r²SCAN+rVV10": -0.44, "CCSD(T) on a cluster": -0.38, "HSE06-D3(BJ)": -0.26, "rev-vdW-DF2": -0.34, "RPBE": 0.13, "ωB97M-V": -0.48}, {"member": "Si(100)-(2×1), with one H on each dimer atom; site 1; (*Si)₂(*SiH)SiF; bond to *SiH (a dimer bond)", "note": "Its own record lists a doubt.", "r²SCAN+rVV10": -1.15, "CCSD(T) on a cluster": -1.17, "HSE06-D3(BJ)": -0.99, "rev-vdW-DF2": -1.01, "RPBE": -0.46, "ωB97M-V": -1.23}, {"member": "Si(111), with one H on each top Si atom; site 1; (*Si)₃SiF; bond to *Si (a back bond)", "r²SCAN+rVV10": -0.26, "CCSD(T) on a cluster": -0.2, "HSE06-D3(BJ)": -0.09, "rev-vdW-DF2": -0.16, "RPBE": 0.4, "ωB97M-V": -0.31}, {"member": "amorphous SiO₂ with 4.1 OH per nm²; site 1; (*O)₃SiF; bond to *O (a back bond)", "note": "Its own record lists a doubt. It's to the lowest product found. The path's own is -1.38 eV in r²SCAN+rVV10, from a higher form of the surface. This value counts from a form of the surface 0.24 eV below the prepared one in r²SCAN+rVV10. ", "r²SCAN+rVV10": -1.32, "CCSD(T) on a cluster": -1.21, "HSE06-D3(BJ)": -1.32, "rev-vdW-DF2": -1.28, "RPBE": -1.1, "ωB97M-V": -1.25}, {"member": "amorphous SiO₂ with 4.1 OH per nm²; site 3; (*O)₃SiF; bond to *O (a back bond)", "note": "Its own record lists a doubt. It's to the lowest product found. The path's own is -1.18 eV in r²SCAN+rVV10. r²SCAN+rVV10 chose that product, and in RPBE the record's other one is lower.", "r²SCAN+rVV10": -1.27, "CCSD(T) on a cluster": -1.21, "HSE06-D3(BJ)": -1.19, "rev-vdW-DF2": -1.17, "RPBE": -0.89, "ωB97M-V": -1.25}, {"member": "amorphous Si₃N₄ with 4.3 NH₂ and 4.3 NH per nm²; site 1; (*N)₃SiF; bond to *N (a back bond)", "note": "Its own record lists a doubt.", "r²SCAN+rVV10": -1.65, "HSE06-D3(BJ)": -1.55, "rev-vdW-DF2": -1.45, "RPBE": -1.06, "ωB97M-V": -1.61}, {"member": "α-cristobalite SiO₂(101) with 4.9 single silanols per nm²; site 1; (*O)₃SiF; bond to *O (a back bond)", "note": "Its own record lists a doubt. It's to the lowest product found, which is at another bond or site than the path. The path's own is +0.41 eV in r²SCAN+rVV10.", "r²SCAN+rVV10": -0.19, "CCSD(T) on a cluster": -0.09, "HSE06-D3(BJ)": -0.07, "rev-vdW-DF2": -0.11, "RPBE": 0.29, "ωB97M-V": -0.15}, {"member": "β-Si₃N₄(0001) with 6.0 NH₂ and 6.0 NH per nm²; site 1; (*N)₂(*NH)SiF; bond to *N (a back bond)", "note": "Its own record lists a doubt. It's to the lowest product found, which is at another bond or site than the path. The path's own is +0.64 eV in r²SCAN+rVV10.", "r²SCAN+rVV10": -0.17, "CCSD(T) on a cluster": -0.01, "HSE06-D3(BJ)": -0.04, "rev-vdW-DF2": -0.08, "RPBE": 0.38, "ωB97M-V": -0.05}, {"member": "β-Si₃N₄(0001) with 6.0 NH₂ and 6.0 NH per nm²; site 1; (*N)₂(*NH)SiF; bond to *NH (a back bond)", "note": "Its own record lists a doubt. The bond may stay as a dative one, so this is an addition across it.", "r²SCAN+rVV10": 0.54, "CCSD(T) on a cluster": 0.68, "HSE06-D3(BJ)": 0.65, "rev-vdW-DF2": 0.61, "RPBE": 1.23}]}]}